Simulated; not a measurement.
{"formula": "CaLa5N6", "space_group": "C2/m", "property": "vacancy", "of": {"defect": "Ca vacancy", "charge": 0}, "method": {"name": "r²SCAN supercell, relaxed in a fixed cell", "program": "dft", "known_error": "In 25 pure metals the vacancy's energy was 0.3 eV from the measured one on average and up to 1.1 eV off; no alloy or metallic compound was checked, and of magnetic compounds only two oxides, whose O vacancies were 0.3 and 0.9 eV too high."}, "notes": ["It is in an antiferromagnetic supercell of 48 atoms that repeats every 9.7 Å.", "In the compound the chemical potential of Ca is at most its element's, and wherever it is lower, the vacancy costs less by as much."], "caution": "The crystal's structure or ground state is in some doubt; see the notes after the results.", "structure": {"cell": {"a": 6.343, "b": 11.305, "c": 6.341, "beta": 107.19}, "sites": [["Ca", "2a", 0, 0, 0], ["La", "2d", 0, 0.5, 0.5], ["La", "4g", 0, 0.3352, 0], ["La", "4h", 0, 0.1632, 0.5], ["N", "4i", 0.2549, 0, 0.7466], ["N", "8j", 0.2451, 0.3295, 0.7468]], "relaxed_in": "r²SCAN", "starting_structure": "a calculated one from the Alexandria database"}, "values": {"formation_energy_with_its_atom_put_in_its_element_eV": 5.13, "the_same_with_no_atom_moved_eV": 6.62, "element_as": "fcc Ca (space group Fm-3m)", "change_of_net_moment_muB": 3.8}, "ground_state": {"method": "r²SCAN", "program": "dft", "energy_above_hull_meV_per_atom": 49, "magnetic_order": "antiferromagnetic", "kind_of_order_is_decided_in_this_method": false}, "notes_on_the_results": {"notes": ["Relaxing moves the nearest atoms: 6 N by 0.30 Å outwards.", "A learned potential (PET-OMat) gave DFT its first guess. It finds the crystal itself ready to distort, which may be its own error, so it didn't look for other minima, and one may be lower. From the undistorted crystal, DFT reached the same energy.", "The remaining notes are on the crystal's structure and ground state.", "The magnetic order is undecided, since the lowest states are too close to rank with confidence. DFT often gives a metal weak moments that the real one lacks, so this one's may not be real.", "The ground state's Fermi level lies about 0.4 eV below a gap of about 0.4 eV, with 1 hole between them for every 12 atoms."]}, "run_times": {"this_property": ["The learned potential PET-OMat, relaxations of a supercell with a vacancy (47 atoms, 1 defect position): 32 s on 16 vCPUs (AMD EPYC).", "r²SCAN relaxation in a fixed cell, 3 runs (24 k-points, spin-polarised): from 47 s (48 atoms, 5 steps) to 4.0 min (47 atoms, 8 steps) on 16 vCPUs, summing to 8.4 min.", "r²SCAN single point, 3 runs (spin-polarised): from 43 s (47 atoms, 24 k-points) to 7.4 min (47 atoms, 150 k-points) on 16 vCPUs, summing to 11 min.", "r²SCAN single point (12 atoms, 96 k-points, spin-polarised): 51 s on 4 vCPUs (Intel Xeon).", "Together these used 5.3 vCPU-hours.", "Its runs, timed or not, include those on the perfect crystal, but not any shared ones behind its element's energy."]}}